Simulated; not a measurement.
{"formula": "NiO2", "space_group": "P-3m1", "property": "relaxed structure and formation energy", "method": {"name": "r²SCAN+U+rVV10 (U = 2.4 eV on Ni)", "program": "dft", "known_error": "On oxides and halides with a U in our tests, it missed measured formation enthalpies by 0.03 eV per atom and volumes by 2% on average. Its competing phases and elements may have used any of our builds. Put on one zero, their energies agreed within 0.13 meV per atom in nine of ten, but about one magnetic run in fifty ended in another state."}, "notes": ["A learned potential took the relaxation's first steps, and DFT finished it. No distortion of lower symmetry was looked for, except any that an order of spins or orbitals brings, so the crystal may be unstable against one.", "The hull is built from a list of measured and predicted phases of these elements, in the same method. Most of those were relaxed by a learned potential and then loosely by DFT, which in a few left the potential's cell as it was.", "The energies of the metals with a U, and of O₂, F₂ and Cl₂, each have a shift that is fitted to measured formation enthalpies.", "The formation energy is relative to Ni's fitted energy and O₂'s fitted energy.", "In a compound of low-spin Fe, Co or Ni without moments, the gap in r²SCAN+U+rVV10 can be too wide as well as too narrow."], "caution": "Some of these results are doubtful; see the notes after them.", "values": {"formation_energy_eV_per_atom": -0.669, "energy_above_hull_meV_per_atom": 156, "band_gap_eV": 1.49, "gap_is_direct": false, "least_direct_gap_eV": 1.67, "density_g_per_cm3": 5.21, "volume_Å3_per_atom": 9.63, "magnetic_order": "none", "dimensions_of_bonding": 2, "is_polar": false, "nearest_neighbours_Å": {"Ni–O": 1.86}, "neighbours": {"Ni": "6 O at 1.86 Å [NiO₆ octahedron, angles 84 to 96°]", "O": "3 Ni at 1.86 Å"}, "shortest_distances_of_other_pairs_Å": {"Ni–Ni": 2.77}, "lowest_mixture_of_other_formulas": [{"formula": "Ni7O8", "space_group": "Fm-3m", "share_of_atoms": 0.714, "formation_energy_eV_per_atom": -1.155, "structure_is_from": "our own calculations"}, {"formula": "O2", "share_of_atoms": 0.286}], "energy_above_that_mixture_meV_per_atom": 156}, "structure": {"cell": {"a": 2.77, "c": 4.35}, "sites": [["Ni", "1a", 0, 0, 0], ["O", "2d", "1/3", "2/3", 0.2171]], "relaxed_in": "r²SCAN+U+rVV10 (U = 2.4 eV on Ni)", "before_relaxation": {"source": "a guess, made by putting other elements into another crystal's structure, and relaxing or resizing it with learned potentials", "space_group": "C2/m", "cell": {"a": 4.835, "b": 2.794, "c": 4.825, "beta": 92.37}, "sites": [["Ni", "2a", 0, 0, 0], ["O", "4i", 0.3414, 0, 0.1942]]}}, "notes_on_the_results": {"notes": ["The crystal's relaxation began in space group C2/m with 3 atoms in the primitive cell, and ended within 0.03 Å of the higher symmetry of space group P-3m1.", "Through its 6 O, Ni shares edges with 6 Ni.", "The strongest bonds, judged by their lengths, form layers, and the shortest contact between those is O–O at 2.94 Å.", "Another structure of this formula, one from the Materials Project in space group R-3m, lies 1 meV per atom below the crystal, which counts as a tie, and has nearly the same volume.", "No moments survive from a start with parallel spins.", "Occupations of the d shells' natural orbitals, out of 1 for each spin, with U = 2.4 eV on Ni: Ni, 0.99 × 3, 0.54 × 2 in both spins.", "The band gap is indirect, from a point near k = (0.01, 0.16, 0.1) to a point near k = (0, 0.29, 0.32). The least direct gap lies at a point near k = (0, 0.26, 0.25). Here k is in the reciprocal axes of the conventional cell."]}, "run_times": {"relaxation_and_ground_state": ["The learned potential PET-OMat, first guess at the structure, which DFT may not use (3 atoms): 7 s on 4 vCPUs (Intel Xeon).", "r²SCAN+U+rVV10 single point, 2 runs (3 atoms, spin-polarised): 4 s (256 k-points) and 10 s (288 k-points) on 4 vCPUs.", "r²SCAN+U+rVV10 relaxation, 2 runs (3 atoms): 4 s (320 k-points, 2 steps) and 9 s (256 k-points, 9 steps) on 4 vCPUs.", "r²SCAN+U+rVV10 relaxation (3 atoms, 1,280 k-points, 2 steps): 6 s on 16 vCPUs (AMD EPYC).", "r²SCAN+U+rVV10 single point with band energies, 3 runs (3 atoms, 1,280 k-points): from 4 s (bands at 87 k-points) to 8 s (bands at 30 k-points) on 4 vCPUs (AMD EPYC), summing to 18 s.", "Together these used 5.1 vCPU-minutes."]}}